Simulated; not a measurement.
{"formula": "InAlO3", "space_group": "P6_3/mmc", "property": "point defect", "of": {"defect": "Mg on Al's site"}, "method": {"name": "HSE06 supercell at one k-point, with the atoms held where r²SCAN left them after a search in PBEsol, and corrected for its size", "program": "VASP 6.6.1, with our DFT code for the band gap and the permittivities, and pydefect 0.10.1 for the correction", "known_error": "Only two deep acceptors' levels were checked, which were 0.06 and 0.13 eV deeper than measured; it binds localised holes less deeply than our study in r²SCAN, by up to 2 eV in the widest gaps."}, "notes": ["Charges from +1 to −1 were calculated, in a supercell of 90 atoms whose images lie 9.8 Å apart. There, at one mean-value k-point, away from Γ, VASP relaxed ten defect structures with PBEsol, and then, with r²SCAN, the best at each charge that the defect held. A relaxation stops, often at its first step in the second functional, once it is predicted to gain under 4 meV more in the first or 8 meV in the second, and that gain is counted. One that runs out of steps may have up to 50 meV left. The size correction (after Kumagai and Oba) uses a static permittivity of 8.9 to 11.7 by axis.", "Only the nearest neighbours are listed, so longer bonds may be left out.", "The remaining notes are on the crystal's structure and ground state.", "The gap in r²SCAN is typically 20 to 30% too narrow, by our tests."], "caution": "Some of these results are doubtful; see the notes after them.", "values": {"host_band_gap_eV": 4.05, "stable_charges": [0, -1], "further_charges_may_be_stable": true, "transition_levels": [{"charges": "0/-1", "above_valence_band_eV": 0.85, "below_conduction_band_eV": 3.21}]}, "structure": {"cell": {"a": 3.251, "c": 11.871}, "sites": [["In", "2a", 0, 0, 0], ["Al", "2c", "1/3", "2/3", 0.25], ["O", "2b", 0, 0, 0.25], ["O", "4f", "1/3", "2/3", 0.0917]], "relaxed_in": "r²SCAN", "starting_structure": "a calculated one from the Materials Project"}, "ground_state": {"method": "r²SCAN", "program": "our DFT code", "energy_above_hull_meV_per_atom": 32, "magnetic_order": "none"}, "notes_on_the_results": {"notes": ["VASP then ran HSE06 on three of the defect's structures and on the perfect cell, with the atoms held. Those are the states that were stable in r²SCAN or might become so, and the hybrid hasn't tested any other charge. The valence-band top is the perfect cell's highest level, moved by r²SCAN's step from its k-point to the true top, and the gap of 4.1 eV is HSE06's by our DFT code.", "As the Fermi level rises through the gap, the defect's charge goes from 0 to −1. (0/−1) lies 0.85 eV above the valence-band top and 3.21 eV below the conduction-band bottom. No positive state was found to be stable in the gap (but no starting structure put a second hole into the first one's distortion).", "Counting from the valence-band top, the study from r²SCAN's energies, in the same gap, has (0/−1) at 1.41 eV. That study's energy at a charge of 0 isn't plain r²SCAN's, whose self-interaction tends to spread a carrier. The trapped hole's energy is taken from its orbital, as calculated in the same structure without that carrier.", "At a charge of −1, it has 5 O at 1.97 to 2.03 Å, where Al had 5 O at 1.88 Å. At a charge of 0, with one unpaired electron and 70% of the atoms' spin on one O, it has 5 O at 1.97 to 2.13 Å, where Al had 5 O at 1.88 Å.", "With self-interaction taken out, the study in r²SCAN traps a hole 1.41 eV from the valence-band top, at a charge of 0. Methods can differ by half an eV or more on such a carrier, even on one structure.", "HSE06 often makes so wide a gap too narrow, by a few tenths of an eV or, in the widest, by over 2 eV, so levels may lie further from one edge or both than is given, and one just inside the true gap may be missed.", "The remaining notes are on the crystal's structure and ground state.", "An estimate puts this formula's other structure higher. It rests on a stored DFT result in our DFT code's r²SCAN+rVV10, shifted by a fit to the scale of our DFT code's r²SCAN. Only the shift depends on a structure that a learned potential relaxed."]}, "run_times": {"this_property": ["Our DFT code, r²SCAN single point (10 atoms, 98 k-points): 3 s on 4 vCPUs (AMD EPYC 9R45).", "Our DFT code, HSE06 single point with band energies (10 atoms, 72 k-points, bands at 1 k-point): 7 s on 16 vCPUs (AMD EPYC).", "Our DFT code, r²SCAN single point with band energies (10 atoms, 243 k-points, bands at 4 k-points): 6 s on 4 vCPUs (AMD EPYC 7R13).", "Our DFT code, r²SCAN DFPT Γ-point phonons, permittivity and Born charges with their ground state (10 atoms, 98 k-points, further k-points of its own for the field's response): 20 s on 4 vCPUs (AMD EPYC 9R45).", "pydefect, finite-size charge corrections, 15 runs: 2 to 6 s each on 4 vCPUs, summing to 46 s.", "Its runs, timed or not, include those on the perfect crystal, and the semilocal search for the defect's structures."]}}